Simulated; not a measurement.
{"formula": "Cs3Mo2O8H", "space_group": "C2/m", "property": "refractive index and optical absorption", "method": {"name": "r²SCAN by independent particles, moved to HSE06's gap, without excitons, local fields, phonons or spin–orbit coupling", "program": "dft", "known_error": "In our tests on 54 crystals with direct gaps over 1.2 eV, it missed the refractive index measured below the gap by 3% on average, while Abbe numbers were about a quarter too high, and absorption near the edge was often only half the measured."}, "notes": ["The onsets share the error of HSE06's gap. In our tests on 35 oxides of early transition metals to which it gave over 4 eV, HSE06's gap was always wider than the measured one, mostly an edge of absorption, by 1.0 eV on average.", "The remaining notes are on the crystal's structure and ground state.", "In a wide-gap oxide of Ti, V, Nb, Ta, Mo or W, the gap in r²SCAN is typically 0 to 15% below the measured edge of absorption, by our tests."], "values": {"refractive_index_at_long_wavelengths": 1.76, "electronic_permittivity": 3.11, "refractive_index_at_589_nm": 1.79, "refractive_index_at_589_nm_by_polarisation": {"nearly perpendicular to the ab plane": 1.73, "along b": 1.81, "at 7° from a": 1.83}, "birefringence_at_long_wavelengths": 0.093, "birefringence_at_589_nm": 0.1, "abbe_number": 36, "onset_of_direct_absorption_at_1_per_μm_eV": 5.92, "onset_above_band_gap_eV": 0.1, "onset_of_direct_absorption_at_10_per_μm_eV": 5.98, "direct_absorption_at_589_nm_per_μm": 0, "efficiency_of_an_ideal_solar_cell_0.5_μm_thick_by_direct_absorption_percent": 0.0}, "structure": {"cell": {"a": 11.28, "b": 6.407, "c": 8.739, "beta": 113.89}, "sites": [["Cs", "2a", 0, 0, 0], ["Cs", "4i", 0.1995, 0, 0.6067], ["Mo", "4i", 0.4247, 0, 0.2322], ["O", "4i", 0.2799, 0, 0.261], ["O", "4i", 0.3957, 0, 0.0093], ["O", "8j", 0.0155, 0.276, 0.321], ["H", "2b", 0, 0.5, 0]], "relaxed_in": "r²SCAN", "starting_structure": "a calculated one from the Open Quantum Materials Database"}, "ground_state": {"method": "r²SCAN", "program": "dft", "energy_above_hull_meV_per_atom": 11, "magnetic_order": "none"}, "notes_on_the_results": {"notes": ["Every transition is moved up by 1.09 eV, which makes the least direct gap 5.89 eV, as in HSE06. The band gap in HSE06 is 5.82 eV, and without phonons nothing is absorbed between the two.", "The transition across r²SCAN's least direct gap, at Γ, is forbidden or nearly so: its Kane energy 2|p|²/m is under 0.01 eV. The first transition at that point whose mean Kane energy is 1 eV or more lies 0.16 eV higher. But absorption is strong just above that gap, so the transition across the least direct gap doesn't describe the edge.", "Some polarisation reaches 1 per μm at 5.89 eV, and at 6.05 eV all of them do, a spread of 0.15 eV. The first polarisation lies along b and the last at 51° from a, 90° apart.", "Up to 13 eV, the mean ε₂, smoothed by 0.1 eV, has peaks of 5.6 at 6.5 eV, 3.8 at 9.2 eV and 3.5 at 11.1 eV."]}, "run_times": {"this_property": ["HSE06 single point with band energies (14 atoms, 18 k-points, bands at 6 k-points): 32 s on 16 vCPUs (Intel Xeon).", "r²SCAN single point with independent-particle optics (14 atoms, 60 k-points, 118 bands, k·p interpolation between the k-points): 78 s on 4 vCPUs (Intel Xeon).", "r²SCAN single point with independent-particle optics (14 atoms, 60 k-points, 1 k-point for the optics, 43 empty bands): 29 s on 4 vCPUs (Intel Xeon).", "Together these used 16 vCPU-minutes."]}}